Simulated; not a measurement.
{"formula": "K6Co2O5", "space_group": "P4_2/mnm", "property": "altermagnetism and spin splitting", "method": {"name": "r²SCAN+U (U = 2.3 eV on Co)", "program": "dft", "known_error": "Its classing of a given order agreed with a second analysis for all 137 antiferromagnets in our tests, so it is as sure as the calculated order and structure."}, "notes": ["The remaining notes are on the crystal's structure and ground state.", "In our tests on oxides, the gap in r²SCAN with a U missed measured ones by 0.5 eV on average, and was about as often too wide as too narrow.", "r²SCAN+U can choose the wrong magnetic order, or give one to a crystal that really has none."], "values": {"is_altermagnet": false, "largest_spin_moment_within_a_sphere_μB": 2.34, "best_other_order_less_best_altermagnet_meV_per_magnetic_atom": -53}, "structure": {"cell": {"a": 6.545, "c": 11.919}, "sites": [["K", "4d", 0, 0.5, 0.25], ["K", "4e", 0, 0, 0.2182], ["K", "4f", 0.3204, 0.3204, 0], ["Co", "4g", 0.2076, 0.7924, 0], ["O", "2a", 0, 0, 0], ["O", "8j", 0.2094, 0.2094, 0.3617]], "relaxed_in": "r²SCAN+U (U = 2.3 eV on Co)", "starting_structure": "a measured one from the Crystallography Open Database"}, "ground_state": {"method": "r²SCAN+U", "program": "dft", "energy_above_hull_meV_per_atom": 0, "magnetic_order": "antiferromagnetic"}, "notes_on_the_results": {"notes": ["In the calculated order, spins are opposed in all of the Co–Co pairs at 3.84 Å and in all at 4.69 Å. The real crystal's pattern can be another.", "It isn't an altermagnet, since an inversion takes one spin's atoms to the other's, which makes the two spins' bands the same at every k-point. Of the orders that were searched, the best altermagnet lies 53 meV per Co higher. That compares the best order of each sort on the structure and k-points of the search's rougher runs, and so leaves out what each gains by relaxing."]}}